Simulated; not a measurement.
{"formula": "PbFe2Cl8", "space_group": "C2/m", "property": "band gap", "method": {"name": "HSE06, without phonons or spin–orbit coupling, but for the values that name the coupling", "program": "dft", "known_error": "In our tests on 44 magnetic insulators of 3d metals, HSE06 missed the measured gap, mostly an edge of absorption, by 0.7 eV on average, and was usually too wide."}, "notes": ["Whether the gap is direct is judged in the zone of the magnetic cell, which is twice as large as the crystal's primitive cell and folds its bands.", "Excitations within a partly filled d shell can absorb light far below this gap.", "That is with the moments along c, and is only an estimate, since a magnet's band edges may be other states in the two methods.", "The remaining notes are on the crystal's structure and ground state.", "r²SCAN+U+rVV10 can choose the wrong magnetic order, or give one to a crystal that really has none."], "caution": "The crystal's structure or ground state is in some doubt; see the notes after the results.", "values": {"band_gap_eV": 3.29, "gap_type": "indirect, but nearly direct", "least_direct_gap_eV": 3.3, "band_gap_with_spin_orbit_eV": 3.26, "sizes_of_the_largest_moments_within_atomic_spheres_μB": {"Fe": 3.91, "Cl": 0.17}}, "structure": {"cell": {"a": 12.684, "b": 7.167, "c": 6.976, "beta": 104.16}, "sites": [["Pb", "2a", 0, 0, 0], ["Fe", "4i", 0.2036, 0, 0.6797], ["Cl", "4i", 0.1747, 0, 0.351], ["Cl", "4i", 0.3791, 0, 0.7896], ["Cl", "8j", 0.1189, 0.2382, 0.7821]], "relaxed_in": "r²SCAN+U+rVV10 (U = 2.5 eV on Fe)", "starting_structure": "a calculated one from the Alexandria database"}, "ground_state": {"method": "r²SCAN+U+rVV10", "program": "dft", "energy_above_hull_meV_per_atom": 64, "band_gap_eV": 2.51, "band_gap_with_spin_orbit_eV": 2.48, "magnetic_order": "antiferromagnetic"}, "notes_on_the_results": {"notes": ["The gap with spin–orbit coupling is HSE06's, less the 0.03 eV that the coupling takes from the gap in r²SCAN+U+rVV10 on this structure.", "The remaining notes are on the crystal's structure and ground state.", "The crystal's relaxation moved far from the starting structure.", "Another structure of this formula, one built by analogy with a form of SrFe₂Cl₈, in space group C2/c, lies 10 meV per atom below the crystal."]}, "run_times": {"this_property": ["HSE06 single point with band energies (22 atoms, 12 k-points, bands at 12 k-points, spin-polarised): 85 s on 16 vCPUs (Intel Xeon 6975P-C)."]}}